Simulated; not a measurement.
{"formula": "NiSbO2", "space_group": "C222_1", "property": "band gap and magnetic moments under pressure", "method": {"name": "r²SCAN+U (U = 2.4 eV on Ni), from cells of slightly less and more volume with the shape and atoms relaxed, at 0 K", "program": "dft", "known_error": "In our tests of r²SCAN on nine mostly stiff crystals without moments, the gap's dE/d ln V was on average 1.0 eV from the measured one and its dE/dP 7 meV per GPa, though a soft crystal's error per GPa can be many times that, and those tests say nothing of a magnet's slopes."}, "notes": ["The slopes leave out spin–orbit coupling, which can change them.", "The remaining notes are on the crystal's structure and ground state.", "In our tests on oxides, the gap in r²SCAN with a U missed measured ones by 0.5 eV on average, and was about as often too wide as too narrow.", "r²SCAN+U can choose the wrong magnetic order, or give one to a crystal that really has none."], "caution": "The crystal's structure or ground state is in some doubt; see the notes after the results.", "structure": {"cell": {"a": 5.193, "b": 8.673, "c": 4.936}, "sites": [["Ni", "4b", 0, 0.0191, 0.25], ["Sb", "4b", 0, 0.6636, 0.25], ["O", "8c", 0.1548, 0.1669, 0.9713]], "relaxed_in": "r²SCAN+U (U = 2.4 eV on Ni)", "starting_structure": "a calculated one from the Alexandria database"}, "values": {"gap_slope_with_pressure_meV_per_GPa": -61.7, "gap_slope_with_log_volume_eV": 4.47, "least_direct_gap_slope_with_log_volume_eV": 4.19, "log_moment_slope_with_log_volume": 0.01, "hydrostatic_bulk_modulus_GPa": 72.5}, "ground_state": {"method": "r²SCAN+U", "program": "dft", "energy_above_hull_meV_per_atom": 295, "band_gap_eV": 0.37, "band_gap_with_spin_orbit_eV": 0.36, "magnetic_order": "antiferromagnetic"}, "notes_on_the_results": {"notes": ["With 1% less and more volume (steps of 0.01 in ln V), and the shape and atoms relaxed, in the same magnetic order, the pressure changes by +0.75 and −0.70 GPa, which is a bulk modulus of 72.5 GPa. Each 1% of volume changes a by 0.35%, b by 0.45% and c by 0.20%.", "The r²SCAN+U gap changes by −45 meV when squeezed and by +45 meV when stretched, so dE/d ln V is 4.47 eV and dE/dP is −61.7 meV per GPa.", "The least direct gap changes by −42 meV when squeezed and by +42 meV when stretched, so its dE/d ln V is 4.19 eV and its dE/dP is −57.8 meV per GPa.", "The integral of the spin density's size, which is 0.31 μB per atom, changes by −0.02% when squeezed and by +0.01% when stretched, so d ln m/d ln V is 0.01.", "The remaining notes are on the crystal's structure and ground state.", "The lowest calculated mixture of competing phases rests on the fitted energy of Ni, with which that metal's compounds are usually off by 0.1 eV for each of its atoms, and seldom by over 0.3. Alloys and other metal-rich compounds of Ni are left out in r²SCAN+U, and one of them might lower the mixture."]}, "run_times": {"this_property": ["r²SCAN+U relaxation in a fixed cell, 7 runs (16 atoms, 180 k-points, spin-polarised): from 23 s (1 step) to 61 s (6 steps) on 16 vCPUs (AMD EPYC), summing to 5.0 min.", "r²SCAN+U single point with band energies, 3 runs (16 atoms, 180 k-points, bands at 68 k-points, spin-polarised): 27 to 34 s each on 16 vCPUs (AMD EPYC), summing to 94 s.", "Together these used 1.8 vCPU-hours."]}}